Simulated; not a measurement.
{"formula": "W3MoTe2Se2S4", "space_group": "P3m1", "property": "relaxed structure and formation energy", "method": {"name": "r²SCAN+rVV10", "program": "our DFT code", "known_error": "On layered crystals in our tests, it missed measured formation enthalpies by 0.08 eV per atom and volumes by 1.9% on average. Its competing phases and elements may have used any of our builds. Put on one zero, their energies agreed within 0.13 meV per atom in nine of ten, but about one magnetic run in fifty ended in another state."}, "notes": ["The values with spin–orbit coupling rest on a further run, with no atom moved. All the others leave it out. In our tests on six compounds, our DFT code and VASP differed by 0.01 eV per atom on average in the coupling's effect on the formation energy.", "The hull is built from a list of measured and predicted phases of these elements, in the same method. Most of those were relaxed by a learned potential and then loosely by DFT, which in a few left the potential's cell as it was.", "In our tests the cohesive energies of 22 transition metals missed by 0.4 eV per atom on average, and a compound carries its elements' errors in proportion.", "A label such as W1 counts that element's sites, in the structure's order."], "caution": "Some of these results are doubtful; see the notes after them.", "structure": {"cell": {"a": 3.287, "c": 26.198}, "sites": [["W", "1a", 0, 0, 0], ["W", "1a", 0, 0, 0.4906], ["W", "1b", "1/3", "2/3", 0.7336], ["Mo", "1b", "1/3", "2/3", 0.2562], ["Te", "1b", "1/3", "2/3", 0.0728], ["Te", "1b", "1/3", "2/3", 0.9272], ["Se", "1a", 0, 0, 0.6699], ["Se", "1a", 0, 0, 0.7974], ["S", "1a", 0, 0, 0.1981], ["S", "1a", 0, 0, 0.3142], ["S", "1b", "1/3", "2/3", 0.4324], ["S", "1b", "1/3", "2/3", 0.5488]], "relaxed_in": "r²SCAN+rVV10", "before_relaxation": {"source": "a calculated one from the Alexandria database", "space_group": "P3m1", "cell": {"a": 3.308, "c": 28.344}, "sites": [["W", "1a", 0, 0, 0], ["W", "1a", 0, 0, 0.4885], ["W", "1b", "1/3", "2/3", 0.7376], ["Mo", "1b", "1/3", "2/3", 0.2516], ["Te", "1b", "1/3", "2/3", 0.068], ["Te", "1b", "1/3", "2/3", 0.9321], ["Se", "1a", 0, 0, 0.6781], ["Se", "1a", 0, 0, 0.7972], ["S", "1a", 0, 0, 0.1977], ["S", "1a", 0, 0, 0.3054], ["S", "1b", "1/3", "2/3", 0.4344], ["S", "1b", "1/3", "2/3", 0.5425]]}}, "values": {"formation_energy_eV_per_atom": -0.593, "energy_above_hull_meV_per_atom": 95, "cohesive_energy_eV_per_atom": 5.09, "band_gap_eV": 0.0, "states_at_fermi_level_per_eV_per_atom": 0.06, "unenhanced_sommerfeld_coefficient_mJ_per_K2_per_mol_of_atoms": 0.14, "density_g_per_cm3": 8.05, "volume_Å3_per_atom": 20.42, "magnetic_order": "none", "formation_energy_with_spin_orbit_eV_per_atom": -0.574, "band_gap_with_spin_orbit_eV": 0.0, "states_at_fermi_level_with_spin_orbit_per_eV_per_atom": 0.08, "dimensions_of_bonding": 2, "is_polar": true, "nearest_neighbours_Å": {"Mo–S": 2.43, "W–S": 2.43, "W–Se": 2.53, "W–Te": 2.69}, "neighbours": {"W1": "6 Te at 2.69 Å and 6 W at 3.29 Å [WTe₆ trigonal prism]", "W2": "6 S at 2.43 Å and 6 W at 3.29 Å [WS₆ trigonal prism]", "W3": "6 Se at 2.53 Å and 6 W at 3.29 Å [WSe₆ trigonal prism]", "Mo": "6 S at 2.43 Å and 6 Mo at 3.29 Å [MoS₆ trigonal prism]", "Te1 and Te2": "3 W at 2.69 Å", "Se1 and Se2": "3 W at 2.53 Å", "S1 and S2": "3 Mo at 2.43 Å", "S3 and S4": "3 W at 2.43 Å"}, "lowest_mixture_of_other_formulas": [{"formula": "WS2", "space_group": "P6_3/mmc", "share_of_atoms": 0.5, "formation_energy_eV_per_atom": -0.916, "structure_is_from": "the Materials Project"}, {"formula": "MoTe2", "space_group": "P6_3/mmc", "share_of_atoms": 0.25, "formation_energy_eV_per_atom": -0.306, "structure_is_from": "the Materials Project"}, {"formula": "WSe2", "space_group": "P6_3/mmc", "share_of_atoms": 0.25, "formation_energy_eV_per_atom": -0.614, "structure_is_from": "the Materials Project"}], "energy_above_that_mixture_meV_per_atom": 95}, "notes_on_the_results": {"notes": ["DFT reaches this structure both by itself and after a learned potential has taken the relaxation's first steps. No distortion of lower symmetry was looked for, except any that an order of spins or orbitals brings, so the crystal may be unstable against one.", "The states at the Fermi level are averaged over about 0.1 eV. Its bands overlap so little that this average may be what gives it most of them, so they and the Sommerfeld coefficient are only rough.", "Through its 6 Te, W1 shares edges with 6 W. Through its 6 S, W2 shares edges with 6 W. Through its 6 Se, W3 shares edges with 6 W. Through its 6 S, Mo shares edges with 6 Mo.", "The strongest bonds, judged by their lengths, form layers, and the shortest contact between those is S–S at 3.63 Å.", "The formation energy is relative to bcc W, bcc Mo, trigonal Te, trigonal Se and orthorhombic S₈.", "Another structure of this formula, one from the Materials Project in space group P3m1 too but with its atoms arranged differently, lies 35 meV per atom below the crystal. That structure has a formation energy of −0.629 eV per atom and 20.4 Å³ per atom, and is listed with 12 atoms in its primitive cell. On its own mesh of k-points, that structure's gap is 0.1 eV in r²SCAN+rVV10 (a full calculation, which looks between those k-points, may find it up to 1 eV narrower, or closed).", "No lower state came from starting with parallel spins.", "It has no gap, as the valence and conduction bands overlap, by at least 0.04 eV.", "With spin–orbit coupling it has no gap, as the valence and conduction bands touch. Without it there is none, as they overlap by at least 0.04 eV.", "Its bands, in r²SCAN+rVV10, touch or overlap only slightly, and that functional can close a real gap."]}, "run_times": {"relaxation_and_ground_state": ["The learned potential PET-MAD, first guess at the structure, which DFT may not use (12 atoms): 19 s on 4 vCPUs (AMD EPYC).", "Our DFT code, r²SCAN+rVV10 single point, 4 runs (12 atoms): from 16 s (288 k-points) to 32 s (49 k-points, spin-polarised) on 4 vCPUs, summing to 95 s.", "Our DFT code, r²SCAN+rVV10 single point, 2 runs (12 atoms, 144 k-points, spin-polarised, light settings): 7 to 8 s each on 16 vCPUs (AMD EPYC).", "Our DFT code, r²SCAN+rVV10 relaxation, 3 runs (12 atoms): from 11 s (225 k-points, 4 steps) to 19 s (450 k-points, 2 steps) on 16 vCPUs, summing to 43 s.", "Our DFT code, r²SCAN+rVV10 relaxation, 2 runs (12 atoms, 49 k-points): 13 s (6 steps) and 14 s (2 steps) on 4 vCPUs.", "Our DFT code, r²SCAN+rVV10 single point with band energies, 3 runs (12 atoms, 225 k-points): from 9 s (bands at 61 k-points) to 3.1 min (bands at 388 k-points) on 16 vCPUs, summing to 3.5 min.", "Our DFT code, r²SCAN+rVV10 single point with band energies (12 atoms, 225 k-points, bands at 11 k-points): 27 s on 4 vCPUs (Intel Xeon).", "Our DFT code, r²SCAN+rVV10 single point with density of states (12 atoms, 144 k-points, 1,152-point k-mesh for the density of states): 9 s on 16 vCPUs (AMD EPYC).", "Our DFT code, r²SCAN+rVV10+SOC single point with density of states (12 atoms, 144 k-points, 1,152-point k-mesh for the density of states): 52 s on 16 vCPUs (Intel Xeon).", "Our DFT code, r²SCAN+rVV10+SOC single point with band energies (12 atoms, 144 k-points, bands at 11 k-points): 53 s on 16 vCPUs (Intel Xeon).", "Together these used 1.9 vCPU-hours."]}}